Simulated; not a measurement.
{"formula": "ScAl3", "space_group": "Pm-3m", "property": "relaxed structure and ground state", "method": {"name": "r²SCAN+D3", "program": "dft", "in_general": "The crystal is relaxed with density functional theory in a plane-wave PAW code, using r²SCAN+D3, with spin. That is r²SCAN, a meta-GGA functional, with the D3(BJ) correction for dispersion forces. DFT starts from a learned potential's guess (PET-MAD or PET-OMat) where that lies near the starting structure, and from the starting structure too where the guess goes far. A few collinear magnetic orders are tried wherever a moment survives, and the relaxation keeps the starting symmetry unless such an order lowers it. All this is at 0 K, for perfectly ordered crystals, without zero-point energy, spin–orbit coupling or a Hubbard U. D3 adds an attraction between pairs of atoms, whose strength goes by their elements and their numbers of neighbours. It is used with Becke–Johnson damping and without its three-body term. D4 has one, but its pair terms differ too, since they depend on charges and have other fitted numbers. In the binding between layers, chains or molecules, that difference outweighed the triples in about half of 38 crystals that we compared. For some elements the pairs' strength can change abruptly with the number of neighbours, which put steps of up to 75 meV per atom in the energies of their measured crystals as we scaled the cells. Such steps turned up with Cr, Mn, Fe, Co, Ni, Ge, Mo, Tc, Ru, Pd, In, Sn, W, Re, Tl and Pb, though seldom with some of them."}, "values": {"volume_Å3_per_atom": 16.75, "density_g_per_cm3": 3.12, "formation_energy_eV_per_atom": -0.491, "band_gap_eV": 0.0, "magnetic_order": "none"}, "structure": {"cell": {"a": 4.061}, "sites": [["Sc", "1a", 0, 0, 0], ["Al", "3c", 0, 0.5, 0.5]], "relaxed_in": "r²SCAN+D3", "starting_structure": "a calculated one from the Materials Project", "before_relaxation": {"space_group": "Pm-3m", "cell": {"a": 4.088}, "sites": [["Sc", "1a", 0, 0, 0], ["Al", "3c", 0, 0.5, 0.5]]}}, "notes_on_the_results": {"notes": ["Relaxed ScAl₃: space group Pm-3m, 4 atoms in the primitive cell, 16.75 Å³ per atom, 3.12 g/cm³", "Neighbours: Sc has 12 Al at 2.87 Å [cuboctahedron]. Al has 4 Sc at 2.87 Å and 8 Al at 2.87 Å [cuboctahedron].", "Formation energy: −0.491 eV per atom, from hcp Sc (space group P6_3/mmc, ferromagnetic in r²SCAN+D3, unlike the real metal; the moments lower it by about 40 meV per atom) and fcc Al (space group Fm-3m).", "Magnetism: no moments survive from a start with parallel spins.", "Band gap (r²SCAN+D3): none, so it is a metal. The density of states at the Fermi level, averaged over about 0.1 eV, is 0.29 per eV per atom."]}, "run_times": {"this_calculation": ["r²SCAN+D3 single point, 3 runs (4 atoms): from 1 s (500 k-points, light settings) to 3 s (500 k-points, spin-polarised, light settings) on 4 vCPUs (Intel Xeon), summing to 7 s.", "r²SCAN+D3 relaxation, 2 runs (4 atoms): 6 s (9×9×9 k-mesh, 5 steps) and 12 s (3,456 k-points, 4 steps) on 4 vCPUs (Intel Xeon).", "r²SCAN+D3 single point with band energies (4 atoms, 686 k-points, bands at 140 k-points): 2 s on 4 vCPUs (AMD EPYC).", "s-dftd3, D3 dispersion energies at several volumes (4 atoms): 2 s on 4 vCPUs (AMD EPYC).", "Together these used 1.9 vCPU-minutes."]}}